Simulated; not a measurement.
{"formula": "MgCdSeS", "space_group": "R3m", "property": "infrared spectrum", "method": {"name": "r²SCAN+rVV10, from the harmonic vibrations at Γ and the Born charges, with the response to a field in r²SCAN", "program": "dft", "known_error": "In our tests of r²SCAN on 200 measured infrared and Raman lines of 41 crystals, half of the frequencies were within 1.6% and nine in ten within 7%, soft ones worst, but no intensity was compared with a measurement."}, "notes": ["By symmetry, the optical modes are 3A1 + 3E, seen in both Raman and infrared spectra.", "Only a few kinds of bond are examined in naming a mode's motion, so it may also stretch others.", "The lines are at their harmonic, transverse frequencies. Stability away from Γ wasn't calculated. Intensities are areas, averaged over directions and for a mole of the formula as it's written. A relative one has the largest as 100. Brackets give the direction of the field that is absorbed. Only the main shares of the kinetic energy are given.", "The remaining notes are on the crystal's structure and ground state.", "The gap in r²SCAN+rVV10 is typically 20 to 30% too narrow, by our tests."], "values": {"infrared_active_lines": 6, "strongest_line_cm-1": 313, "its_intensity_km_per_mol": 514, "total_intensity_km_per_mol": 1111, "highest_polar_longitudinal_frequency_cm-1": 356, "lines": [{"frequency_cm-1": 55, "symmetry": "E (⊥ c)", "relative_intensity": 0, "raman_active": true, "kinetic_energy": "S 42%, Mg 34%, Cd 17%"}, {"frequency_cm-1": 163, "symmetry": "A1 (∥ c)", "relative_intensity": 6, "raman_active": true, "kinetic_energy": "Se 50%, Cd 46%"}, {"frequency_cm-1": 180, "symmetry": "E (⊥ c)", "relative_intensity": 37, "raman_active": true, "kinetic_energy": "Se 62%, Cd 38%"}, {"frequency_cm-1": 263, "symmetry": "A1 (∥ c)", "relative_intensity": 8, "raman_active": true, "kinetic_energy": "S 75%", "motion": "stretches Cd–S"}, {"frequency_cm-1": 286, "symmetry": "A1 (∥ c)", "relative_intensity": 65, "raman_active": true, "kinetic_energy": "Mg 80%"}, {"frequency_cm-1": 313, "symmetry": "E (⊥ c)", "relative_intensity": 100, "raman_active": true, "kinetic_energy": "Mg 56%, S 44%", "motion": "stretches Mg–S"}]}, "structure": {"cell": {"a": 4.15, "c": 20.441}, "sites": [["Mg", "3a", 0, 0, 0], ["Cd", "3a", 0, 0, 0.4907], ["Se", "3a", 0, 0, 0.8745], ["S", "3a", 0, 0, 0.3667]], "relaxed_in": "r²SCAN+rVV10", "starting_structure": "a calculated one from the Alexandria database"}, "ground_state": {"method": "r²SCAN+rVV10", "program": "dft", "energy_above_hull_meV_per_atom": 68, "magnetic_order": "none"}, "notes_on_the_results": {"notes": ["The Born charges, as means over directions and each element's atoms, are 1.98 for Mg, 2.06 for Cd, −2.03 for Se and −2.02 for S."]}, "run_times": {"this_property": ["r²SCAN+rVV10 finite-difference Γ-point phonons with their ground state (4 atoms, 196 k-points): 27 s on 16 vCPUs (AMD EPYC).", "r²SCAN DFPT permittivity and Born charges with their ground state (4 atoms, 196 k-points, further k-points of its own for the field's response): 42 s on 4 vCPUs (AMD EPYC).", "Together these used 10 vCPU-minutes."]}}